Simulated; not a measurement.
{"formula": "K3Ca2PaTe6", "space_group": "C2/m", "property": "orbital make-up of the electronic states", "method": {"name": "r²SCAN+rVV10, with Löwdin's projections of the states", "program": "our DFT code", "known_error": "In our tests on 61 crystals, our DFT code and VASP agreed within 0.05 eV on a centre and 1 point on a share nine times in ten, but another choice of orbitals often changes a share by 10 to 60% of itself, and typically moves a centre by 0.1 eV, or by 0.3 for an early metal's d and 0.7 for a metal's p."}, "notes": ["Our DFT code projects the states on free atoms' orbitals, made orthogonal by Löwdin's method, and our own script averages over energy, so counts and shares are approximate.", "A shell's centre is the mean energy of the middle 80% of its filled states, over all its element's atoms, and its marks are the means around their 10% and 90% points. Its count includes its share of the bonds, so a formally empty shell has one too.", "Energies are from the valence-band top, and states are counted down to −12 eV, or −17 for K 3p, Pa 6d, Te 5s and Te 5p. A shell may have gaps between its marks, so its centre is a mean and needn't be a level. Weight in a distant band can pull a mark far out, and the centre too.", "In reality the 5f states of Pa are much changed by spin–orbit coupling and by correlation, which are left out, so their figures are only a rough guide.", "The shares of the highest filled and the lowest empty state are means over any states that are degenerate with them. Those within 0.3 eV can differ, since a flatter band nearby can outweigh that state.", "The rest of the states lies in shells that aren't named, such as most elements' outer s, or in no orbital, as between the atoms. Most metals' empty p shells aren't projected on, so their neighbours' counts and shares take in part of that weight.", "The empty d shell of Ca is projected on for the shares, and not for the counts.", "The d shells of Ca and Pa are wide enough to take in part of the neighbours' states, so their weight in the filled states can be too high.", "These states are calculated without spin–orbit coupling, which would split Te 5p.", "The remaining notes are on the crystal's structure and ground state.", "Few compounds of Pa have been made, so a missing competing phase is likelier than usual.", "The gap in r²SCAN+rVV10 is typically 20 to 30% too narrow, by our tests.", "With spin–orbit coupling a gap in r²SCAN+rVV10 is usually too narrow, so it needn't be nearer the real one than the gap without."], "values": {"filled_shells": {"K 3p": {"electrons_per_atom": 6.0, "centre_eV": -13.28, "lower_mark_eV": -13.3, "upper_mark_eV": -13.2}, "Pa 6d": {"electrons_per_atom": 2.8, "centre_eV": null, "lower_mark_eV": null, "upper_mark_eV": -1.1}, "Pa 5f": {"electrons_per_atom": 1.7, "centre_eV": -0.54, "lower_mark_eV": -1.3, "upper_mark_eV": -0.1}, "Te 5s": {"electrons_per_atom": 1.8, "centre_eV": -9.53, "lower_mark_eV": -9.9, "upper_mark_eV": -9.2}, "Te 5p": {"electrons_per_atom": 4.9, "centre_eV": -1.09, "lower_mark_eV": -2.2, "upper_mark_eV": -0.3}}, "shares_within_0.3_eV_of_the_valence_band_top_percent": {"Te 5p": 84, "Pa 5f": 9, "Ca 3d": 4, "Pa 6d": 1, "the rest": 2}, "shares_within_0.3_eV_of_the_conduction_band_bottom_percent": {"Pa 5f": 93, "Te 5p": 4, "Ca 3d": 1, "the rest": 1}, "shares_of_the_highest_filled_state_percent": {"Te 5p": 67, "Pa 5f": 31, "the rest": 1}, "shares_of_the_lowest_empty_state_percent": {"Pa 5f": 98, "Ca 3d": 1, "the rest": 1}}, "structure": {"cell": {"a": 7.849, "b": 13.587, "c": 8.475, "beta": 107.96}, "sites": [["K", "2a", 0, 0, 0], ["K", "4g", 0, 0.3279, 0], ["Ca", "4h", 0, 0.1659, 0.5], ["Pa", "2d", 0, 0.5, 0.5], ["Te", "4i", 0.2549, 0, 0.7139], ["Te", "8j", 0.2295, 0.3411, 0.7122]], "relaxed_in": "r²SCAN+rVV10", "starting_structure": "a calculated one from the Alexandria database"}, "ground_state": {"method": "r²SCAN+rVV10", "program": "our DFT code", "energy_above_hull_meV_per_atom": 0, "magnetic_order": "none"}, "notes_on_the_results": {"notes": ["Part of Pa 6d lies far down, among the s bands, which pull its lower mark down to −9.6 eV, and can pull its centre too, which comes out at −2.68 eV, so neither is given as a value.", "The highest energy at which K 3p holds most of the states is −13.18 eV, and the next band begins 2.90 eV above that."]}, "run_times": {"this_property": ["Our DFT code, r²SCAN+rVV10 single point with density of states, 2 runs (12 atoms, 48 k-points, 567-point k-mesh for the density of states): 38 to 45 s each on 16 vCPUs (AMD EPYC).", "Of these, the runs added for the analysis of the shells (methods run: r²SCAN+rVV10) used 12 vCPU-minutes.", "Of these, the runs added for the analysis of the band edges (methods run: r²SCAN+rVV10) used 10 vCPU-minutes.", "A calculation may also rest on runs that weren't added for it."]}}